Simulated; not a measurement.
{"formula": "Sc4Ni2PdIn", "space_group": "R-3m", "property": "Bader charges", "method": {"name": "r²SCAN, with Bader's analysis of the density", "program": "our DFT code", "known_error": "In our tests on over 100 crystals, our DFT code's and VASP's mean charges of an element differed by 0.01 e in the median, and by about 0.3 e at most, in perchlorates, where our DFT code's match a calculation with all the electrons."}, "notes": ["A Bader charge is not an oxidation state: in a salt it's usually smaller, and in an alloy it also counts how the atoms share the space.", "Our own script averages the atoms' charges, and gives any maximum of the density on a bond between two like atoms of a non-metal or metalloid to those atoms.", "Electrons between the atoms, as in an electride, count as an atom's unless the density has a maximum there."], "values": {"mean_charges_e": {"Sc": 1.5, "Ni": -1.41, "Pd": -1.92, "In": -1.26}, "mean_basin_volumes_Å3": {"Sc": 11.4, "Ni": 22.1, "Pd": 26.5, "In": 26.8}}, "structure": {"cell": {"a": 4.658, "c": 22.881}, "sites": [["Sc", "6c", 0, 0, 0.1184], ["Sc", "6c", 0, 0, 0.3701], ["Ni", "6c", 0, 0, 0.2434], ["Pd", "3a", 0, 0, 0], ["In", "3b", 0, 0, 0.5]], "relaxed_in": "r²SCAN", "starting_structure": "a calculated one from the Alexandria database"}, "ground_state": {"method": "r²SCAN", "program": "our DFT code", "energy_above_hull_meV_per_atom": 75, "magnetic_order": "none"}, "run_times": {"this_property": ["Our DFT code, r²SCAN single point with Bader charges (8 atoms, 784 k-points): 25 s on 4 vCPUs (AMD EPYC)."]}}